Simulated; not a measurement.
{"formula": "BaY2CuO5", "space_group": "Pnma", "property": "the electronic and static permittivities, Born charges and optical vibrations at Γ", "method": {"name": "the dielectric response, starting from the crystal as relaxed in BLYP", "program": "our DFT code", "run_in": "BLYP", "as_run": ["Our DFT code calculated the response to a field and the vibrations at Γ by perturbation theory in BLYP, for the relaxed crystal, in its magnetic order and averaged over that order's domains."], "by_quantity": ["birefringence: BLYP, of the electrons alone, at long wavelengths; in size", "refractive index: BLYP, of the electrons alone, at long wavelengths"], "in_general": "Perturbation theory gives the electronic permittivity and, except in most magnets, the Born charges. Where it can't take the ground state's functional, another stands in. Harmonic vibrations give the ions' part. Against measurements, r²SCAN's electronic permittivity was typically 5% off (HSE06's 2%), at worst 31% high or 66% low, and the top frequency 3%. Across 120 crystals, r²SCAN's static permittivity was typically 4% off below 20, and 21% above. Our DFT code gives the electrons' response and force constants. A repeat uses VASP. Our own scripts take slopes where runs give only forces or Berry phases, impose symmetry and sum rules, find the modes, and apply Gonze and Lee's formulas.", "caveats": ["In our tests r²SCAN's ε∞ was 7% above measurement in GaAs, but 29% in Cu₂O, whose band edge has d states."]}, "notes": ["Our DFT code calculated the response to a field and the vibrations at Γ by perturbation theory in BLYP, for the relaxed crystal, in its magnetic order and averaged over that order's domains."], "caution": "Some of these results are doubtful; see the notes after them.", "structure": {"cell": {"a": 12.357, "b": 5.759, "c": 7.378}, "sites": [["Ba", "4c", 0.0951, 0.25, 0.0667], ["Y", "4c", 0.2145, 0.25, 0.6106], ["Y", "4c", 0.427, 0.25, 0.8947], ["Cu", "4c", 0.3384, 0.25, 0.2766], ["O", "4c", 0.4025, 0.25, 0.5869], ["O", "8d", 0.07, 0.5056, 0.6564], ["O", "8d", 0.2292, 0.004, 0.3536]], "relaxed_in": "BLYP", "starting_structure": "a measured one from the Crystallography Open Database"}, "values": {"electronic_permittivity": 6.04, "static_permittivity": 24.6, "refractive_index": 2.457, "birefringence": 0.483, "lowest_optical_vibration_at_Γ_in_cm⁻¹": 54, "highest_vibration_at_Γ_without_the_longitudinal_shift_in_cm⁻¹": 553, "highest_vibration_at_Γ_with_the_longitudinal_shift_in_cm⁻¹": 556}, "notes_on_the_results": {"notes": ["Electronic permittivity ε∞, with the ions held: 6.46 along a, 6.98 along b and 4.67 along c, with a mean of 6.04. Well below the gap and above the vibrations, the mean gives a refractive index of 2.457, and the birefringence is 0.483. In BLYP, whose gaps are usually too narrow, the least direct gap is only 0.85 eV, so the index and the figures that follow from it may be too large. In our tests r²SCAN's ε∞ was 7% above measurement in GaAs, but 29% in Cu₂O, whose band edge has d states.", "Born charges in e, as means over directions, with their range over an element's sites: Ba +2.79, Y +3.63 to +4.16, Cu +1.51, O −2.63 to −2.36.", "Static permittivity, with the ions free and the cell held: 22.6 along a, 25.7 along b and 25.4 along c, with a mean of 24.6. Of the 18.5 that the ions add to the mean, 2.84 comes from the vibration at 78 cm⁻¹ (kinetic energy 71% Ba, 12% O and 11% Y), 2.02 from that at 272 cm⁻¹ (50% Y and 47% O) and 1.50 from that at 224 cm⁻¹ (65% O and 25% Y). The lowest vibration that adds 0.1 or more is at 75 cm⁻¹ (51% O and 36% Ba), and adds 1.19. The polar vibrations' mean frequency, weighted by what each adds and taken over inverse squares, is 127 cm⁻¹.", "Optical vibrations at Γ, without the longitudinal shift, run from 54 to 553 cm⁻¹, and number 105. The lowest one's kinetic energy is 86% Ba, and the highest one's 100% O. With the field that a long polar wave brings, the highest frequency in any direction is 556 cm⁻¹."], "on_the_method": {"caveats": ["In BLYP, whose gaps are usually too narrow, the least direct gap is only 0.85 eV, so the index and the figures that follow from it may be too large."]}}, "run_times": {"this_calculation": ["Our DFT code, BLYP DFPT Γ-point phonons, permittivity and Born charges with their ground state (72 atoms, 32 k-points, 144-point k-mesh for the field's response in a reduced basis, spin-polarised): 10 h on 32 vCPUs (AMD EPYC)."]}}